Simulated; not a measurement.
{"formula": "Mn3Co20B6", "space_group": "Fm-3m", "property": "surface energy and work function", "of": {"face": "(1 1 0)", "terminations": ["Co, with 4 Co at 0.14 Å beneath it as cut", "Mn3Co6B2, with Co at 1.13 Å beneath it as cut"]}, "method": {"name": "r²SCAN on a slab", "program": "dft", "known_error": "In our r²SCAN tests on four faces of Fe and Ni, work functions were 0.25 to 1.0 eV too low, and Fe's mean surface energy matched measurement; other magnets' are untested."}, "notes": ["The slab was started in the crystal's magnetic order, and no other was tried at the face.", "The surface stress is rough: in our test on one face of a metal, it went from 0.8 to 1.9 N/m with the mesh and the thickness.", "The moments are sizes, for each element's outermost atoms, however deep those lie. Each is within a sphere whose radius is about 0.4 of its atom's shortest bond, so a change in that bond at the face changes the value by that alone.", "The cut breaks 37.7 Co–Co (2.27 to 2.58 Å), 22.1 Mn–Co (2.41 to 2.85 Å), 15.6 Co–B (2.07 to 2.09 Å) and 2.6 Mn–B (2.82 Å) bonds per nm², for the two new faces together.", "The slab's two sides differ, so its energy and stress are their means, and any pair of numbers is in the order of the terminations.", "The slab is bare and stoichiometric. A learned potential (PET-OMat) chose its cut and starting positions, from which r²SCAN relaxed it, with its middle held. A reconstruction may have been missed, and no other thickness was tried.", "The remaining notes are on the crystal's structure and ground state.", "r²SCAN puts the magnetic metals Cr, Fe and Co too low in energy beside many of their compounds, so one that has been made can seem unstable, most of all where that element is among its competing phases.", "r²SCAN can give a metal moments that are too large, or that the real one lacks, and can choose the wrong order."], "values": {"mean_surface_energy_J_per_m2": 2.5, "work_function_eV": [4.71, 4.36], "mean_tensile_surface_stress_averaged_over_directions_N_per_m": 2.0, "outer_atoms_move_out_from_slab_middle_A": [{"Co": -0.07}, {"Mn": {"least": -0.13, "greatest": 0.23}, "Co": {"least": -0.14, "greatest": -0.01}, "B": -0.06}], "moment_within_spheres_of_topmost_atoms_μB": [{"Co": 1.81, "Mn": 3.48}, {"Co": 1.66, "Mn": 3.83}], "their_moment_within_spheres_in_the_crystal_μB": [{"Co": 1.63, "Mn": 3.46}, {"Co": {"least": 1.28, "greatest": 1.63}, "Mn": 3.46}]}, "structure": {"cell": {"a": 10.435}, "sites": [["Mn", "4a", 0, 0, 0], ["Mn", "8c", 0.25, 0.25, 0.25], ["Co", "32f", 0.3833, 0.3833, 0.3833], ["Co", "48h", 0, 0.173, 0.173], ["B", "24e", 0.2702, 0, 0]], "relaxed_in": "r²SCAN", "starting_structure": "a calculated one from the Materials Project", "slab": {"atoms": 87, "thickness_A": 11.1, "surface_cell": {"a": 7.38, "b": 10.44, "gamma": 90.0}}}, "ground_state": {"method": "r²SCAN", "program": "dft", "energy_above_hull_meV_per_atom": 44, "magnetic_order": "ferromagnetic"}, "run_times": {"this_property": ["The learned potential PET-OMat, first guess at the structure, which DFT may not use (29 atoms): 9 s on 4 vCPUs (AMD EPYC).", "The learned potential PET-OMat, screening and relaxations of candidate slabs, 3 runs (at most 96 atoms): from 40 s (1 face) to 59 s (3 faces) on 16 vCPUs, summing to 2.4 min.", "r²SCAN relaxation in a fixed cell, 2 runs (spin-polarised, cell with vacuum): 7 s (58 atoms, 25 k-points, 5 steps) and 13 s (87 atoms, 20 k-points, 6 steps) on one H100 GPU.", "r²SCAN single point, 3 runs (spin-polarised): from 7 s (58 atoms, 64 k-points, cell with vacuum) to 14 s (87 atoms, 48 k-points, cell with vacuum) on one H100 GPU, summing to 29 s.", "r²SCAN single point (29 atoms, 704 k-points, spin-polarised): 1.7 min on 16 vCPUs (AMD EPYC).", "r²SCAN relaxation in a fixed cell, 3 runs (58 atoms, 25 k-points, spin-polarised, cell with vacuum): from 89 s (5 steps) to 2.3 min (7 steps) on 16 vCPUs (AMD EPYC), summing to 5.4 min.", "r²SCAN single point, 4 runs (spin-polarised): from 1.9 min (58 atoms, 64 k-points, cell with vacuum) to 3.2 min (29 atoms, 832 k-points) on 16 vCPUs (AMD EPYC), summing to 11 min.", "Together these used 5.6 vCPU-hours and 49 s of an H100.", "These runs were for 5 cuts of its faces together."]}}